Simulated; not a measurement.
{"formula": "AuTlSb", "space_group": "Pna2_1", "property": "plasma frequency and Fermi velocity", "method": {"name": "r²SCAN+rVV10", "program": "The DFT code and BoltzTraP2 26.3.1", "known_error": "In our tests on 28 metals, its plasma frequencies missed the measured ones by 13% in the median and were mostly too high, most of all in the magnets Fe and FeSn, at 1.7 and 2.6 times the measured."}, "notes": ["BoltzTraP2 interpolated the bands from 444 irreducible k-points. The sums over the Fermi surface are at 300 K, without spin–orbit coupling. The plasma frequency is Drude's, unscreened. All electrons are taken to have one mean free path λ, which isn't calculated. Correlations that make electrons heavier are left out."], "values": {"plasma_frequency_eV": 2.09, "rms_fermi_velocity_1e5_m_per_s": 5.26, "resistivity_times_mean_free_path_1e-16_ohm_m2": 62.5, "lowest_plasma_frequency_eV": 1.72, "highest_plasma_frequency_eV": 2.56, "resistivity_times_mean_free_path_along_best_axis_1e-16_ohm_m2": 43.9, "resistivity_times_mean_free_path_along_worst_axis_1e-16_ohm_m2": 87.5}, "structure": {"cell": {"a": 6.598, "b": 14.489, "c": 6.574}, "sites": [["Au", "4a", 0.0367, 0.1093, 0], ["Au", "4a", 0.0381, 0.3591, 0.4772], ["Tl", "4a", 0.0794, 0.7041, 0.386], ["Tl", "4a", 0.1238, 0.4657, 0.1119], ["Sb", "4a", 0.1045, 0.9281, 0.1192], ["Sb", "4a", 0.1531, 0.1812, 0.3657]], "relaxed_in": "r²SCAN+rVV10", "starting_structure": "a calculated one from the Materials Project"}, "ground_state": {"method": "r²SCAN+rVV10", "program": "dft", "energy_above_hull_meV_per_atom": 0, "magnetic_order": "none"}, "notes_on_the_results": {"notes": ["The plasma frequency is 2.56 eV along b, 1.91 along c and 1.72 along a, with a root mean square of 2.09. On their own k-mesh, these sums have 0.16 states per eV and atom at the Fermi level.", "The resistivity times λ is 43.9 × 10⁻¹⁶ Ω m² along b, 72.2 along c and 87.5 along a, with a harmonic mean of 62.5."]}, "run_times": {"this_property": ["r²SCAN+rVV10 single point with band energies, 7 runs (24 atoms, 72 k-points): from 38 s (bands at 36 k-points) to 4.5 min (bands at 320 k-points) on 16 vCPUs (AMD EPYC), summing to 20 min.", "BoltzTraP2, band interpolation and Boltzmann transport, 4 runs (24 atoms, 9 bands): from 3 s (36 irreducible k-points) to 3 s (444 irreducible k-points) on 4 vCPUs (AMD EPYC), summing to 12 s.", "Together these used 5.2 vCPU-hours."]}}